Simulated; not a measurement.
{"property": "formation energy and charge levels of a defect in a 2D semiconductor or insulator", "host": "monolayer GaS (GaSe type)", "formula": "GaS", "defect": "In on a site of S", "symbol": "In_S", "series": ["Atoms on a site of S, in monolayer GaS, with what is put in changing", "Monolayers with In on the site of an anion, with the host changing"], "method": "Plane-wave PAW DFT in our DFT code, on a free-standing monolayer that repeats only in its plane, with no symmetry and no vibrations. r²SCAN+rVV10 made 92 rough relaxations in a cell of 48 sites at one k-point, from different sites, remade bonds, random moves and net spins, and from the lowest neutral shapes among 120 relaxations in a learned potential. The search had no starts from the learned potential PET-MAD. In 3,051 other cases its starts gave a neutral form over 0.1 eV (4% of a typical gap) below the other first starts' in 1.0%, and such a form of another defect in 2.4%. That test covered only neutral states. r²SCAN+rVV10 relaxed the lowest few at each charge in the main cell of 144 sites at Γ, and HSE06, which has no dispersion here, relaxed the lowest few of those, and each charge's shape at the next. r²SCAN+rVV10 also tried HSE06's lowest. rev-vdW-DF2 relaxed only r²SCAN+rVV10's lowest, or failing that HSE06's. Each of these three functionals has its own lattice, which is held. Forces were brought under 0.025 eV/Å. The charges from −2 to +2 were tried. The screened hybrid is a single point on HSE06's structure. It is r²SCAN with a share of exact exchange that follows the sheet's calculated screening, from 15% at short range to 100% at long range. Spin–orbit coupling is only in the values that name it, which are single points with any moment along the normal. Each listed charge's lowest state in the main cell was tested by our DFT code's search for lower electronic states. A charged cell is corrected to a lone defect by our own form of the dielectric-slab correction (after Komsa and others, Phys. Rev. X 4, 031044), with r²SCAN+rVV10's static polarisabilities and the far atoms' potentials.", "lab_check_and_known_error": "This kind missed its lab check for levels, sites and ionisation energies, and passed it for the type of doping. The levels were measured by tunnelling in Mo and W dichalcogenides on substrates, while these sheets are free, and are themselves uncertain by 0.1 to 0.35 eV. With spin–orbit shifts added, HSE06's one-electron levels missed 21 measured depths by 0.30 eV on average (14% of the gap, against a mark of 10%), mostly by being shallower, and ordered 87% of clearly different pairs rightly. Its charge transition levels missed 12 by 0.29 eV (15%), the screened hybrid's by 0.27 (14%), and both ordered only 55% rightly. HSE06 had the measured type of doping in 24 of 26 cases, and the site, shape or spin in 10 of 14, some of them measured on thicker crystals, and two hosts' ionisation energies missed by 3% on average. Before doubtful measurements were set aside those were 25 of 29, 10 of 15 and, for three hosts, 6%. No formation energy was checked against a measurement. In r²SCAN+rVV10, and mostly in Mo and W dichalcogenides, a cell about twice as large moved formation energies and levels by 0.02 eV on average (under 1% of the mean energy or gap), though a shallow carrier's can move by 0.2. In that functional VASP repeated 49 formation energies to 0.02 eV on average (0.7% of their mean size), and 99 levels to under 0.01 eV (0.3% of the gap). In 59 cases from across this kind, a search with three times the starts found an HSE06 state that was over 0.1 eV lower (4% of a typical gap) at 10 of 195 charges, by up to 0.85 eV, though at none in a Mo or W dichalcogenide.", "definitions": "A defect counts as named while its guests stay near their sites and no other atom leaves its own by most of a bond. Other defects of the same atoms, such as swaps, weren't searched in full. Charge transition levels are thermodynamic, between the lowest shapes and spins found at each charge, and include the weakly screened energy of charging a sheet in vacuum. Of the band gaps, only the screened hybrid's and G₀W₀'s have that energy too, so a level just beyond another method's edge (a negative depth) can be inside a free sheet's gap. The screened hybrid's depths can be a few tenths of an eV too large, as its gap is mostly wider than G₀W₀'s and lacks spin–orbit coupling. A substrate or a dielectric would narrow the gap, and make donors and acceptors shallower. A carrier spreads over the cell if its mean weight on the outer half of the atoms is over 60% of that on all. A charge that is only such a carrier isn't counted, and a method that doesn't hold a charge has no value for its levels. A defect that is positive at mid-gap acts as a donor, and one that is negative as an acceptor, while a neutral one may still be a deep trap. There two charges are given where a level lies within 0.1 eV, and a neutral defect's spread carrier counts as given up. The screening length is 2π times the in-plane polarisability. One-electron levels are Kohn–Sham eigenvalues above that method's valence band, aligned by the far atoms with no charge correction. They're among the ten bands on either side of the last filled one, less those that spread over the cell. Without spin or spin–orbit coupling each holds two electrons. HSE06's solid reservoirs have r²SCAN+rVV10's cells, which are scaled to its own minimum unless they hold layers, chains or molecules. In a limit that is rich in one of the host's elements, the monolayer sets the other's, and no further compound is considered. A method in which the monolayer is unstable against its elements has no such limits. Heights count from the bent sheet, and nearest atoms are in Å from the defect's middle, with z along the normal. Moments are Hirshfeld's. A small v is a vacancy.", "notes": ["At the charge +2 the atoms ended in HSE06 as another defect than when neutral, or didn't settle, so the levels and the stable charges leave it out.", "In the screened hybrid the charge -2 is stable over less than 0.15 eV, which is within the method's error."], "host_values": {"lattice_constants_Å": {"HSE06": [3.598], "r²SCAN+rVV10": [3.577], "rev-vdW-DF2": [3.61]}, "bonds_in_HSE06_Å": {"Ga–S": [2.33], "Ga–Ga": [2.46]}, "band_gap_eV": {"HSE06": 3.24, "screened hybrid": 4.29, "r²SCAN+rVV10": 2.81, "rev-vdW-DF2": 2.43, "r²SCAN+rVV10 with spin–orbit coupling": 2.8, "G₀W₀ from r²SCAN, on HSE06's structure": 4.25}, "valence_band_from_the_vacuum_eV": {"HSE06": -6.78, "screened hybrid": -7.34, "r²SCAN+rVV10": -6.49, "rev-vdW-DF2": -6.45, "r²SCAN+rVV10 with spin–orbit coupling": -6.49}, "static_screening_length_in_r²SCAN+rVV10_Å": 32.8, "carriers_trapped_by_the_perfect_sheet": {"about": "In the same cells and methods, the sheet with no defect was searched for a pair of holes or of electrons that traps itself, from joined atoms and broken bonds, and in HSE06 for a single carrier, from a few distortions. A positive depth means that they are lower trapped than in the band, and a negative one that the state is metastable. No barrier to trapping was calculated, and none of this was checked against a measurement.", "states": [{"carriers": "two electrons", "structure_in_HSE06": "Of the host's atoms, these have drawn together: Ga–Ga from 4.36 to 2.71 Å. Of the host's atoms, these have drawn apart: Ga–S from 2.33 to 3.26 Å and Ga–S from 2.33 to 3.27 Å.", "transition": "(0/-2)", "below_the_conduction_band_eV": {"HSE06": -0.64, "screened hybrid": -0.13, "r²SCAN+rVV10": -0.77}}, {"carriers": "a hole", "structure_in_HSE06": "No bond is made or broken. The largest moment is 0.12 μB, on Ga.", "transition": "(+1/0)", "above_the_valence_band_eV": {"HSE06": -0.27, "screened hybrid": 0.25}}, {"carriers": "two holes", "structure_in_HSE06": "Of the host's atoms, these have drawn apart: Ga–Ga from 2.46 to 4.32 Å.", "transition": "(+2/0)", "above_the_valence_band_eV": {"HSE06": -0.43, "screened hybrid": 0.01, "r²SCAN+rVV10": -0.83}}]}, "formation_energy_eV_per_formula_unit": {"HSE06": -1.55, "r²SCAN+rVV10": -1.46, "rev-vdW-DF2": -1.28}}, "formation_energy_when_neutral_eV": {"from solid In (I4/mmm) and α-S": {"HSE06": 3.79, "r²SCAN+rVV10": 3.79, "rev-vdW-DF2": 3.23}, "on the two limits": "They are lower bounds, since a guest's own compounds with the host's elements may form first, which can raise them by several eV.", "Ga-rich, with In from solid In (I4/mmm)": {"HSE06": 2.24, "r²SCAN+rVV10": 2.33, "rev-vdW-DF2": 1.95}, "S-rich, with In from solid In (I4/mmm)": {"HSE06": 3.79, "r²SCAN+rVV10": 3.79, "rev-vdW-DF2": 3.23}}, "charge_with_the_Fermi_level_at_mid_gap": {"HSE06": "0", "screened hybrid": "0", "r²SCAN+rVV10": "0", "rev-vdW-DF2": "0"}, "charges_stable_within_the_gap": {"HSE06": [1, 0, -1], "screened hybrid": [1, 0, -1, -2]}, "charge_transition_levels": [{"transition": "(+1/0)", "caution": "Some of these results are doubtful; see the notes after them.", "from_the_vacuum_eV": {"HSE06": -6.28, "screened hybrid": -6.27, "r²SCAN+rVV10": -6.3, "rev-vdW-DF2": -6.47, "r²SCAN+rVV10 with spin–orbit coupling": -6.29}, "above_the_valence_band_eV": {"HSE06": 0.5, "rev-vdW-DF2": -0.03, "r²SCAN+rVV10 with spin–orbit coupling": 0.2}, "below_the_conduction_band_eV": {"HSE06": 2.74, "screened hybrid": 3.23, "r²SCAN+rVV10": 2.62, "rev-vdW-DF2": 2.46, "r²SCAN+rVV10 with spin–orbit coupling": 2.6}, "notes_on_the_results": {"caution": ["At the charge +1 the same atoms were 1.1 eV lower as another defect, in HSE06, which isn't counted."]}}, {"transition": "(0/-1)", "from_the_vacuum_eV": {"HSE06": -4.49, "screened hybrid": -4.54, "r²SCAN+rVV10": -4.51, "rev-vdW-DF2": -4.7, "r²SCAN+rVV10 with spin–orbit coupling": -4.51}, "above_the_valence_band_eV": {"HSE06": 2.29, "screened hybrid": 2.8, "r²SCAN+rVV10": 1.98, "rev-vdW-DF2": 1.75, "r²SCAN+rVV10 with spin–orbit coupling": 1.98}, "below_the_conduction_band_eV": {"HSE06": 0.95, "screened hybrid": 1.49, "r²SCAN+rVV10": 0.82, "rev-vdW-DF2": 0.68, "r²SCAN+rVV10 with spin–orbit coupling": 0.83}}, {"transition": "(-1/-2)", "from_the_vacuum_eV": {"HSE06": -3.06, "screened hybrid": -3.16, "r²SCAN+rVV10": -3.09, "rev-vdW-DF2": -3.33, "r²SCAN+rVV10 with spin–orbit coupling": -3.09}, "above_the_valence_band_eV": {"HSE06": 3.71, "screened hybrid": 4.18, "r²SCAN+rVV10": 3.41, "rev-vdW-DF2": 3.12, "r²SCAN+rVV10 with spin–orbit coupling": 3.4}, "below_the_conduction_band_eV": {"HSE06": -0.48, "screened hybrid": 0.11, "r²SCAN+rVV10": -0.6, "rev-vdW-DF2": -0.69, "r²SCAN+rVV10 with spin–orbit coupling": -0.6}, "notes_on_the_results": {"caution": ["In HSE06 the perfect sheet's own level for trapped electrons is deeper than this one or within 0.2 eV of it, so in this step the defect holds them little better, if at all."]}}], "agreement_of_the_methods": "HSE06, r²SCAN+rVV10 and rev-vdW-DF2 agree on the sign of the formation energy from the elements, and span 0.56 eV, or 15% of the largest. HSE06, screened hybrid, r²SCAN+rVV10 and rev-vdW-DF2 agree on its charge at mid-gap. From the vacuum, the 4 functionals' (+1/0) levels span 0.20 eV, or 6% of HSE06's gap. From the vacuum, the 4 functionals' (0/-1) levels span 0.21 eV, or 6% of HSE06's gap. From the vacuum, the 4 functionals' (-1/-2) levels span 0.27 eV, or 8% of HSE06's gap.", "states": [{"charge": 1, "method": "HSE06", "net_spin_μB": 2, "structure": "One In lies 1.09 Å outwards and 0.27 Å sideways from a site of S, with 2 Ga at 2.92 and 2.99 Å. From it, that site's other neighbours are 1 Ga at 3.39 Å.", "largest_moments_μB": ["In 0.66", "Ga 0.30", "Ga 0.27", "Ga 0.11", "Ga 0.06", "Ga 0.06", "S 0.06"], "Bader_charges_e": ["In +0.43"], "one_electron_levels_in_the_gap_eV": {"HSE06": ["0.32: up, filled, 45% on Ga, 33% on In, 22% on S", "0.97: up, filled, 48% on Ga, 30% on S, 22% on In", "2.12: up, empty, 52% on Ga, 28% on S, 19% on In", "1.50: down, empty, 50% on Ga, 31% on In, 18% on S", "2.20: down, empty, 50% on Ga, 28% on S, 22% on In", "2.46: down, empty, 51% on Ga, 28% on S, 21% on In"], "r²SCAN+rVV10 with spin–orbit coupling": ["0.17: filled", "0.78: filled", "1.08: empty", "1.61: empty", "1.67: empty", "1.92: empty"]}, "charge_correction_eV": 0.84, "nearest_atoms": ["In 0.12 -0.06 3.34", "Ga -0.28 -2.05 1.14", "Ga 1.69 1.19 1.21", "Ga -2.06 1.11 1.01", "S 1.60 -2.97 2.25", "S -1.85 3.05 2.24", "S 3.47 0.09 2.27", "S -3.67 0.03 2.25"], "next_states_found": [{"higher_by_eV": {"HSE06": 0.21}, "net_spin_μB": 0, "structure": "One In lies 0.25 Å outwards and 0.16 Å sideways from a site of S, with 3 Ga at 2.57 and 2.77 (×2) Å."}]}, {"charge": 0, "method": "HSE06", "net_spin_μB": 1, "structure": "One In lies 1.51 Å outwards and 0.33 Å sideways from a site of S, with 3 Ga at 3.09, 3.26 and 3.28 Å. Of the host's atoms, these have drawn together: Ga–Ga from 3.60 to 2.78 Å.", "largest_moments_μB": ["Ga 0.27", "In 0.18", "Ga 0.06", "Ga 0.06", "Ga 0.06"], "Bader_charges_e": ["In +0.50"], "one_electron_levels_in_the_gap_eV": {"HSE06": ["0.01: up, filled, 65% on S, 35% on Ga", "0.32: up, filled, 49% on Ga, 33% on S, 19% on In", "1.33: up, filled, 55% on Ga, 30% on S, 15% on In", "2.71: up, empty, 50% on Ga, 31% on S, 20% on In", "0.01: down, filled, 65% on S, 35% on Ga", "0.48: down, filled, 51% on Ga, 30% on S, 19% on In", "2.29: down, empty, 55% on Ga, 28% on S, 16% on In", "2.78: down, empty, 50% on Ga, 31% on S, 19% on In"], "r²SCAN+rVV10 with spin–orbit coupling": ["0.01: filled", "0.23: filled", "0.34: filled", "1.15: filled", "1.84: empty", "2.26: empty", "2.31: empty"]}, "nearest_atoms": ["In 0.01 -0.17 3.72", "Ga -1.40 1.22 1.11", "Ga 1.38 1.23 1.10", "Ga -0.01 -1.85 1.14", "S 3.30 0.19 2.20", "S -3.32 0.19 2.20", "S -1.76 3.29 2.23", "S 1.74 3.29 2.23", "S 1.75 -2.98 2.22", "S -1.77 -2.98 2.23"], "next_states_found": [{"higher_by_eV": {"HSE06": 0.03}, "net_spin_μB": 1, "structure": "One In lies 1.54 Å outwards and 0.49 Å sideways from a site of S, with 3 Ga at 3.19 (×2) and 3.35 Å. Around a taken site of S, Ga–Ga has closed from 3.60 to 2.93 Å and Ga–Ga has closed from 3.60 to 2.94 Å."}]}, {"charge": -1, "method": "HSE06", "net_spin_μB": 0, "structure": "One In lies 1.40 Å outwards and 0.38 Å sideways from a site of S, with 3 Ga at 3.02 and 3.05 (×2) Å. Of the host's atoms, these have drawn together: Ga–Ga from 3.60 to 2.70 Å and Ga–Ga from 3.60 to 2.71 Å.", "Bader_charges_e": ["In +0.45"], "one_electron_levels_in_the_gap_eV": {"HSE06": ["0.08: filled, 64% on S, 35% on Ga", "0.15: filled, 62% on S, 37% on Ga", "0.56: filled, 46% on Ga, 31% on S, 23% on In", "1.48: filled, 58% on Ga, 32% on S, 11% on In", "2.91: empty, 49% on Ga, 31% on S, 21% on In"], "r²SCAN+rVV10 with spin–orbit coupling": ["0.08 (×2): filled", "0.14 (×2): filled", "0.48 (×2): filled", "1.35 (×2): filled", "2.48 (×2): empty"]}, "charge_correction_eV": 0.74, "nearest_atoms": ["In 0.17 -0.09 3.66", "Ga -1.32 0.76 1.17", "Ga -0.46 -1.81 1.21", "Ga 1.34 1.29 1.21", "S -1.85 3.07 2.26", "S -3.59 0.06 2.26", "S 1.49 -2.90 2.20", "S 3.26 0.16 2.20"], "next_states_found": [{"higher_by_eV": {"HSE06": 0.04}, "net_spin_μB": 0, "structure": "One In lies 1.41 Å outwards and 0.19 Å sideways from a site of S, with 3 Ga at 2.85 and 3.13 (×2) Å. Of the host's atoms, these have drawn together: Ga–Ga from 3.60 to 2.66 Å."}, {"higher_by_eV": {"HSE06": 0.31}, "net_spin_μB": 2, "structure": "One In lies 1.38 Å outwards from a site of S, with 3 Ga at 3.00 Å. Around a taken site of S, Ga–Ga has closed from 3.60 to 3.10 Å (×3)."}]}, {"charge": -2, "method": "HSE06", "net_spin_μB": 1, "structure": "One In lies 1.30 Å outwards and 0.13 Å sideways from a site of S, with 3 Ga at 2.85 Å. Around a taken site of S, Ga–Ga has closed from 3.60 to 2.87 Å and Ga–Ga has closed from 3.60 to 2.88 Å.", "largest_moments_μB": ["In 0.22", "Ga 0.17", "Ga 0.09", "Ga 0.09"], "Bader_charges_e": ["In +0.20"], "one_electron_levels_in_the_gap_eV": {"HSE06": ["0.05 (×2): up, filled, 63% on S, 37% on Ga", "0.10: up, filled, 61% on S, 36% on Ga", "0.18: up, filled, 64% on S, 35% on Ga", "0.26: up, filled, 64% on S, 36% on Ga", "1.04: up, filled, 43% on Ga, 33% on In, 24% on S", "1.69: up, filled, 55% on Ga, 30% on S, 15% on In", "2.06: up, filled, 51% on Ga, 30% on S, 20% on In", "0.06 (×2): down, filled, 63% on S, 37% on Ga", "0.11: down, filled, 61% on S, 36% on Ga", "0.19: down, filled, 64% on S, 36% on Ga", "0.30: down, filled, 63% on S, 37% on Ga", "1.18: down, filled, 43% on Ga, 34% on In, 23% on S", "1.81: down, filled, 55% on Ga, 30% on S, 14% on In", "2.91: down, empty, 53% on Ga, 30% on S, 16% on In"], "r²SCAN+rVV10 with spin–orbit coupling": ["0.05 (×4): filled", "0.10 (×2): filled", "0.19 (×2): filled", "0.28 (×2): filled", "0.94: filled", "1.05: filled", "1.60: filled", "1.68: filled", "1.89: filled", "2.50: empty"]}, "charge_correction_eV": 3.14, "nearest_atoms": ["In 0.06 -0.03 3.69", "Ga -1.43 0.82 1.40", "Ga -0.22 -1.78 1.46", "Ga 1.43 1.08 1.45", "S -1.82 3.14 2.34", "S -3.64 0.00 2.34", "S 3.52 0.06 2.32", "S 1.71 -3.09 2.32"]}], "lowest_neutral_shapes_of_the_search": [{"method": "r²SCAN+rVV10, roughly, in the small cell", "above_the_lowest_eV": 0.0, "net_spin_μB": 1, "structure": "One In lies 1.45 Å outwards and 0.35 Å sideways from a site of S, with 3 Ga at 3.05, 3.15 and 3.25 Å. Around a taken site of S, Ga–Ga has closed from 3.58 to 2.81 Å."}, {"method": "r²SCAN+rVV10, roughly, in the small cell", "above_the_lowest_eV": 0.59, "net_spin_μB": 3, "structure": "One In lies 0.73 Å outwards from a site of S, with 3 Ga at 2.77 Å."}, {"method": "r²SCAN+rVV10, roughly, in the small cell", "above_the_lowest_eV": 0.64, "net_spin_μB": 1, "structure": "One In lies 0.27 Å inwards from a site of S, with 3 Ga at 2.50 (×2) and 2.60 Å."}], "run_times": ["r²SCAN+rVV10 single point in our DFT code (48 atoms): 14 s on 4 vCPUs (AMD EPYC).", "r²SCAN+rVV10 rough relaxations of the search, up to eight in turn, in our DFT code, 23 runs (48 atoms): 100 to 2,611 s each on 4 vCPUs (AMD EPYC 9755).", "relaxations with a learned potential, and not DFT (48 atoms): 7 s on one shared H100.", "r²SCAN+rVV10 single point in our DFT code, 7 runs (144 atoms): 38 to 209 s each on 16 vCPUs (AMD EPYC, AMD EPYC 9755, Intel Xeon 6975P-C).", "r²SCAN+rVV10 relaxation in our DFT code, 9 runs (144 atoms): 200 to 2,272 s each on 16 vCPUs (AMD EPYC 9755).", "HSE06 single point in our DFT code (144 atoms): 14 s on one H200.", "HSE06 relaxation in our DFT code, 18 runs (144 atoms): 13 to 54 s each on one H100.", "HSE06 search for a lower electronic state in our DFT code, 8 runs (144 atoms): 30 to 40 s each on one H100.", "r²SCAN+rVV10 search for a lower electronic state in our DFT code, 6 runs (144 atoms): 271 to 684 s each on 16 vCPUs (AMD EPYC 9755).", "screened hybrid single point in our DFT code (144 atoms): 35 s on one H200.", "screened hybrid single point with a search for a lower electronic state in our DFT code, 5 runs (144 atoms): 45 to 111 s each on one H100.", "rev-vdW-DF2 single point in our DFT code (144 atoms): 43 s on 16 vCPUs (AMD EPYC).", "rev-vdW-DF2 relaxation with a search for a lower electronic state in our DFT code, 5 runs (144 atoms): 163 to 639 s each on 16 vCPUs (AMD EPYC 9755).", "r²SCAN+rVV10 spin–orbit single point in our DFT code (144 atoms): 12 s on one H200.", "r²SCAN+rVV10 spin–orbit single point with a search for a lower electronic state in our DFT code, 5 runs (144 atoms): 12 to 44 s each on one H100."]}